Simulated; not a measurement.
{"formula": "CaMgTe2", "space_group": "Pmmn", "property": "spin–orbit splittings at the band edges", "method": {"name": "r²SCAN with spin–orbit coupling", "program": "dft", "known_error": "In our tests on 11 semiconductors with no atom heavier than tellurium, r²SCAN's split-off energies were typically 5% under the measured ones (in Carrier and Wei, arXiv:cond-mat/0403409), while its gaps are usually too narrow, and its spin splittings have had only one test against measurement (Sakano et al., arXiv:1205.3005)."}, "notes": ["The bands, and so the gap, were made self-consistent with spin–orbit coupling, with no atom moved.", "The crystal has an inversion, which with time reversal keeps every level twofold, so no band's spins are split.", "Coordinates of k are in the reciprocal axes of the conventional cell.", "The remaining notes are on the crystal's structure and ground state.", "The gap in r²SCAN+rVV10 is typically 20 to 30% too narrow, by our tests.", "With spin–orbit coupling a gap in r²SCAN+rVV10 is usually too narrow, so it needn't be nearer the real one than the gap without."], "values": {"r²SCAN_gap_without_the_coupling_eV": 2.1, "r²SCAN_gap_with_the_coupling_eV": 1.85, "valence_top_at": "Γ", "conduction_bottom_at": "zone-boundary point k = (0.5, 0, 0)", "valence_spin_splitting_meV": 0, "valence_spin_splitting_coefficient_α_eV_Å": 0, "conduction_spin_splitting_meV": 0, "conduction_spin_splitting_coefficient_α_eV_Å": 0}, "structure": {"origin_choice": 2, "cell": {"a": 4.315, "b": 6.201, "c": 8.675}, "sites": [["Ca", "2a", 0.25, 0.25, 0.1286], ["Mg", "2a", 0.25, 0.25, 0.6213], ["Te", "2b", 0.25, 0.75, 0.1397], ["Te", "2b", 0.25, 0.75, 0.6089]], "relaxed_in": "r²SCAN+rVV10", "starting_structure": "a calculated one from the Alexandria database"}, "ground_state": {"method": "r²SCAN+rVV10", "program": "dft", "energy_above_hull_meV_per_atom": 38, "magnetic_order": "none"}, "notes_on_the_results": {"notes": ["Without the coupling, the valence edge at Γ has three levels within 139 meV. With it, the second pair of levels there lies 91 meV lower than the first, and the third 906 meV lower. The closest fit to one threefold level has a split-off energy of 854 meV. That doesn't count as a value, since without the coupling another level lies 843 meV lower, and the coupling here may be strong enough to mingle the two.", "Without the coupling, the conduction edge isn't a threefold level that lies clear of the other bands, so it gets no split-off energy."]}, "run_times": {"this_property": ["r²SCAN single point, 2 runs (8 atoms): 8 s (54 k-points) and 10 s (180 k-points) on 4 vCPUs (AMD EPYC).", "r²SCAN single point with band energies, 2 runs (8 atoms, 54 k-points): 8 s (bands at 8 k-points) and 20 s (bands at 84 k-points) on 4 vCPUs (AMD EPYC).", "r²SCAN+SOC single point with band energies (8 atoms, 54 k-points, with a search for the band edges over many further k-points): 12 s on 16 vCPUs (AMD EPYC).", "Together these used 6.3 vCPU-minutes."]}}